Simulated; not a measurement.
{"formula": "MoFeGaC", "space_group": "P-3m1", "property": "orbital make-up of the electronic states", "method": {"name": "r²SCAN, with Löwdin's projections of the states", "program": "our DFT code", "known_error": "In our tests on 61 crystals, our DFT code and VASP agreed within 0.05 eV on a centre and 1 point on a share nine times in ten, but another choice of orbitals often changes a share by 10 to 60% of itself, and typically moves a centre by 0.1 eV, or by 0.3 for an early metal's d and 0.7 for a metal's p."}, "notes": ["Our DFT code projects the states on free atoms' orbitals, made orthogonal by Löwdin's method, and our own script averages over energy, so counts and shares are approximate.", "A shell's centre is the mean energy of the middle 80% of its filled states, over all its element's atoms, and its marks are the means around their 10% and 90% points. Its count includes its share of the bonds, so a formally empty shell has one too.", "Energies are from the Fermi level, and states are counted down to −12 eV, or −17 for Mo 4d, Ga 4s, Ga 4p and C 2p. A shell may have gaps between its marks, so its centre is a mean and needn't be a level. Weight in a distant band can pull a mark far out, and the centre too.", "Densities of states are of both spins, and are converged to about 5%, except beside narrow peaks and in dips. Those at the Fermi level are averaged over about 0.1 eV, so beside a steep edge they take in its tail.", "The rest of the states lies in shells that aren't named, such as most elements' outer s, or in no orbital, as between the atoms. Most metals' empty p shells aren't projected on, so their neighbours' counts and shares take in part of that weight.", "The remaining notes are on the crystal's structure and ground state.", "r²SCAN puts the magnetic metals Cr, Fe and Co too low in energy beside many of their compounds, so one that has been made can seem unstable, most of all where that element is among its competing phases.", "A non-collinear magnetic order, of which none was calculated, may be lower.", "r²SCAN can give a metal moments that are too large, or that the real one lacks, and can choose the wrong order."], "caution": "The crystal's structure or ground state is in some doubt; see the notes after the results.", "structure": {"cell": {"a": 2.962, "c": 12.594}, "sites": [["Mo", "2d", "1/3", "2/3", 0.0978], ["Fe", "2d", "1/3", "2/3", 0.4232], ["Ga", "2d", "1/3", "2/3", 0.7324], ["C", "1a", 0, 0, 0], ["C", "1b", 0, 0, 0.5]], "relaxed_in": "r²SCAN", "starting_structure": "a calculated one from the Open Quantum Materials Database"}, "values": {"filled_shells": {"Mo 4d": {"electrons_per_atom": 5.2, "centre_eV": -3.61, "lower_mark_eV": -8.1, "upper_mark_eV": -0.6}, "Fe 3d": {"electrons_per_atom": 6.7, "centre_eV": -2.85, "lower_mark_eV": -5.7, "upper_mark_eV": -0.8}, "Ga 4s": {"electrons_per_atom": 1.1, "centre_eV": -7.04, "lower_mark_eV": -9.9, "upper_mark_eV": -3.6}, "Ga 4p": {"electrons_per_atom": 2.2, "centre_eV": -4.04, "lower_mark_eV": -8.6, "upper_mark_eV": -1.5}, "C 2p": {"electrons_per_atom": 3.2, "centre_eV": -5.69, "lower_mark_eV": -7.3, "upper_mark_eV": -3.2}}, "states_at_the_fermi_level_per_eV_per_atom": 0.44, "mean_states_per_eV_per_atom_in_ranges_from_the_fermi_level": {"−1.5 to 0 eV": 0.53, "−0.3 to 0 eV": 0.51, "0 to 0.3 eV": 0.5, "0 to 1.5 eV": 0.66}, "shares_at_the_fermi_level_percent": {"Fe 3d": 45, "Mo 4d": 40, "Ga 4p": 6, "C 2p": 5, "Ga 4s": 2, "the rest": 3}, "states_at_the_fermi_level_per_eV_per_atom_of_its_element": {"Mo 4d": 0.7, "Fe 3d": 0.78, "Ga 4s": 0.031, "Ga 4p": 0.1, "C 2p": 0.08}}, "ground_state": {"method": "r²SCAN", "program": "our DFT code", "energy_above_hull_meV_per_atom": 165, "magnetic_order": "antiferromagnetic"}, "notes_on_the_results": {"notes": ["Within 1.5 eV of the Fermi level the density of states, per eV and atom and averaged over about 0.1 eV, is highest (0.93) at +0.90 eV. Within 1.5 eV of the Fermi level it is lowest (0.32) at −0.75 eV.", "The remaining notes are on the crystal's structure and ground state.", "In its magnetic order, a distortion strains the crystal by up to 0.2% and shifts atoms by up to 0.02 Å, which is averaged out in the structure that is given."]}, "run_times": {"this_property": ["Our DFT code, r²SCAN single point with density of states (32 atoms, 144 k-points, 924-point k-mesh for the density of states, spin-polarised): 15 min on 16 vCPUs (Intel Xeon)."]}}